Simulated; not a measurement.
{"formula": "RbSn2Br5", "space_group": "I4/mcm", "property": "the gap in a hybrid made for molecules, with unscreened exchange at long range", "method": {"name": "a long-range corrected hybrid, starting from the crystal as relaxed in r²SCAN+rVV10", "program": "dft", "settings": {"hybrid": "CAM-B3LYP"}, "run_in": "CAM-B3LYP", "as_run": ["The DFT code calculated the crystal as relaxed in r²SCAN+rVV10, with no atom moved, in CAM-B3LYP, which has 19% exact exchange at short range and 65% at long range, with parameters fitted to molecules."], "in_general": "CAM-B3LYP (Yanai et al., 2004) and LC-ωPBE (Vydrov and Scuseria, 2006) lack a crystal's screening. Spin–orbit coupling and zero-point motion are left out. Allowing for those, in our tests CAM-B3LYP's gaps were 1 to 3 eV too wide in semiconductors and main-group oxides, and LC-ωPBE's 4 to 5, reaching 5 and 7 with partly filled d shells. CAM-B3LYP was within about 1 eV in alkali halides and alkaline-earth fluorides. The DFT code gives the levels and the moments. Our own scripts find the band edges, taking levels between the k-mesh's points from a like hybrid of shorter range."}, "notes": ["The DFT code calculated the crystal as relaxed in r²SCAN+rVV10, with no atom moved, in CAM-B3LYP, which has 19% exact exchange at short range and 65% at long range, with parameters fitted to molecules."], "structure": {"cell": {"a": 8.355, "c": 14.604}, "sites": [["Rb", "4a", 0, 0, 0.25], ["Sn", "8h", 0.1777, 0.6777, 0], ["Br", "4c", 0, 0, 0], ["Br", "16l", 0.1605, 0.6605, 0.364]], "relaxed_in": "r²SCAN+rVV10", "starting_structure": "a calculated one from the Materials Project"}, "values": {"band_gap_by_CAM-B3LYP_in_eV": 5.67}, "notes_on_the_results": {"notes": ["Band gap (CAM-B3LYP): 5.67 eV, indirect, from a point near k = (0.3, 0.3, 1) to the zone-boundary point k = (0, 0, 1). The least direct gap is 5.93 eV, at a point near k = (0.04, 0.03, 0.98). r²SCAN+rVV10's own gap is 2.54 eV, and its least direct gap is 2.77 eV. Here k is in the reciprocal axes of the conventional cell."]}, "run_times": {"this_calculation": ["CAM-B3LYP single point (16 atoms, 16 k-points): 30 s on 16 vCPUs (AMD EPYC).", "The DFT code, double-range-separated hybrid single point with band energies (16 atoms, 16 k-points, bands at 4 k-points): 2.3 min on 16 vCPUs (Intel Xeon).", "Together these used 45 vCPU-minutes."]}}